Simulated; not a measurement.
{"step": "Sc(N(CH3)2)3* + H* → Sc(N(CH3)2)2* + HN(CH3)2*", "covered_by": "H*, 21 in the cell, or 10.3 a nm²", "face": "Al₃Sc(111)", "about": "Part of a network of reactions for the thermal atomic layer deposition of Al3Sc on itself. The slab was cut from the crystal at rev-vdW-DF2's lattice (a = 4.094 Å), and is 7.3 Å thick, with its lowest 50% of atoms held and Al and Sc outermost. In rev-vdW-DF2 it had the lowest surface energy of 9 endings of 5 low-index faces that aren't polar, each in its smallest cell, at chemical potentials midway between those of the film's equilibria with its two neighbouring solids. In rev-vdW-DF2's tests of this slab with Cl, CO and an adatom, a finer k-mesh than the energies' moved an energy of adsorption by up to 0.03 eV (2.3%), a wider cell (where the site was the same) by 0.04 eV (2.8%), and more held layers by 0.11 eV (7.6%), where the percentages are of those energies' mean size.", "method": "Plane-wave PAW DFT in our DFT code. rev-vdW-DF2 made the structures and vibrations, from starts that learned potentials proposed, and r²SCAN+rVV10, optB88-vdW and RPBE are single points on those structures. optB88-vdW is close kin to rev-vdW-DF2, so their agreement shows little. RPBE has no dispersion, so it binds large fragments too weakly, to the slab and to each other. A star marks what is adsorbed. Energies are electronic, with no zero-point energy unless they say so. PET-MAD ran with D3 dispersion. The slab is Al84Sc28, with its lowest 56 atoms held, in a cell of 2.03 nm² by 25 Å, with a dipole correction. Its k-mesh is 2×2 shifted for structures and 2×2 shifted for energies, which are extrapolated from a Gaussian smearing of 0.2 eV. Each energy had a search for lower electronic states. rev-vdW-DF2's also tested for a magnet, and the other methods have spin only where it found one. In a bond or a structure the slab's atoms are marked (s) and the layer's (l), and z is from the slab's highest atom under the layer alone. Atoms count as bonded within 1.22 times the sum of their covalent radii plus 0.1 Å, and hollows of different stacking aren't told apart. Wavenumbers are with the slab held still, so by the reduced mass the stretch of a bond to one of its atoms is too low, by up to about half where that atom is much the lighter. The layer is held still too, so the stretch of a heavy atom's bond to one of its light atoms can be several times too low. The layer's copies are spectators, and whatever the equation names is added to them. Every structure has that same count, which stay whole on the slab but are arranged anew, and its energy is taken against the layer alone, as its own search arranged it, which needn't be the lowest way. What is added can squeeze the spectators into the rest of a small cell, which can cost more than on a wide face at this coverage. Only a metal atom that is added, bare or in a complex, may bond to spectators, and not if one of its ligands is their like. Any other bond to one counts as another species, and so as another step. Whether such a layer would form, or last at a process's temperature, isn't tested here. Each reactant and product is at its lowest found, in a cell of its own with the whole layer. But Sc(N(CH3)2)3* was sought by landing the free molecule, so a lower form may lie behind a barrier. A path may pass through such a form, and the values still count from the given one.", "the_layer_alone_in_rev-vdW-DF2": {"copies_by_their_bonds": {"H to 2 Al and 1 Sc": 21}}, "search": "The learned potential PET-MAD began 18 scans and 40 guesses with the bonds half made, tried tops in 80 further arrangements of the spectators, and refined the lowest. DFT tried 3 of its lowest paths, and a lower one may exist. Moves between sites, of the spectators too, are taken to be faster than the step.", "known_errors": ["Against 15 barriers of small molecules on Ru, Rh, Ir and NiAl, derived from measurements (three are those of functionals that match molecular beams, one of them RPBE), the mean absolute error was 0.41 eV (46% of the mean size) in rev-vdW-DF2, 0.50 (55%) in r²SCAN+rVV10, 0.35 (39%) in optB88-vdW and 0.16 (18%) in RPBE. On average rev-vdW-DF2 put the 7 from the gas 0.56 eV (77%) too low, the 5 splittings on the surface 0.29 eV (31%) too low and the 3 recombinations 0.28 eV (22%) too high. In rev-vdW-DF2, 29 differences between them of over 0.2 eV (0.87 on average) were 58% off, and 86% had the right sign. So rev-vdW-DF2 missed our pass mark (0.2 eV and 25%, with differences under 50% off and 85% right in sign). RPBE met it. Trends between faces are barely tested. No measured case had a halogen, a precursor or a large ligand, or was on Mo or a silicide.", "In all 26 whole reactions that were checked against tabulated enthalpies (of metal halides, carbonyls and RuO₄), all four methods put the way from the gaseous precursor to the film too far uphill, by a mean 1.6 to 1.9 eV a molecule (47% to 57% of the mean size). Their spread doesn't show this error, and how it's shared among the steps is unknown.", "That check is of clean faces. Among spectators only two values were checked, water's binding among O on Ru and CO's barrier to burning among O on Rh (with 0.44 of a layer, against the measured 0.5), and the mean absolute error was 0.18 eV (20% of the mean size) in rev-vdW-DF2, 0.33 (37%) in r²SCAN+rVV10, 0.18 (21%) in optB88-vdW and 0.27 (30%) in RPBE. These are too few for a pass.", "A lower arrangement may exist. A fragment that is no step's reactant has seldom had such a start.", "Of 161 random states and tops on covered faces, a search twice as long from another seed found one lower by over 0.1 eV for 29 (18%), by 1.12 eV at most, and only a higher one for 25. It found one for 1 of the 2 that had none.", "In 14 random cases with no spin in the narrower cells, VASP's r²SCAN+rVV10 gave the saddles' heights over their two ends within 0.008 eV of this program's on average (1.0% of their mean size), and 0.04 eV at worst."], "outcome": "The top is a saddle that was converged on DFT's forces, with a negative curvature along its mode. DFT relaxations from its two sides gave the structures before and after it. Those could stop at 0.05 eV/Å, so either may be a shelf and no true minimum. It's the highest point of a path of several stages, not all of which DFT followed.", "top_above_the_reactants_eV": {"covered": {"rev-vdW-DF2": 0.86, "r²SCAN+rVV10": 0.91, "optB88-vdW": 0.98, "RPBE": 0.96, "range": "0.12 eV, 13% of their mean size (0.12 eV without RPBE)"}, "clean": {"rev-vdW-DF2": 1.01, "r²SCAN+rVV10": 1.06, "optB88-vdW": 1.1, "RPBE": 0.94}}, "rates": {"about": "By transition-state theory, at kT/h over the highest in free energy of the top and the two sides, with no tunnelling, diffusion or count of equivalent paths. Where two fragments meet, a constant is per site, and is to be multiplied by both coverages. The adsorbate's atoms vibrate harmonically on a rigid slab, with imaginary modes and those under 50 cm⁻¹ raised to that, which understates the entropy of what is loosely bound. They leave out the layer's own vibrations and the entropy of its arrangements. The products apart have no energy here, so no rise to them is counted.", "°C": [200, 300, 400], "forward": {"rev-vdW-DF2_zero_point_change_to_the_top_eV": -0.02, "rev-vdW-DF2_prefactor_over_the_top_at_300_°C_per_s": "1.0e+13", "log10_rate_constant_per_s": {"rev-vdW-DF2": [4.0, 5.6, 6.7], "r²SCAN+rVV10": [3.4, 5.1, 6.3], "optB88-vdW": [2.7, 4.5, 5.8], "RPBE": [2.9, 4.7, 6.0], "range": [1.3, 1.1, 0.9], "range_without_RPBE": [1.3, 1.1, 0.9]}}}, "in_rev-vdW-DF2": {"apart": {"Sc(N(CH3)2)3*": "Sc to 3 Al and 2 Sc; N to 1 Sc (×2); Sc to a spectator's H", "H*": "H to 1 Al and 1 Sc"}, "along_the_path": {"before": {"eV_against_the_top_on_the_structures_mesh": -0.68, "parting_Sc1–N6_Å": 2.0, "forming_N6–H29_Å": 2.64, "bonded": "Sc to 3 Al and 2 Sc; N to 1 Sc (×2); H to 2 Al and 1 Sc"}, "top": {"eV_against_the_top_on_the_structures_mesh": 0.0, "parting_Sc1–N6_Å": 2.13, "forming_N6–H29_Å": 1.55, "bonded": "Sc to 3 Al and 2 Sc; N to 1 Sc (×2)"}, "after": {"eV_against_the_top_on_the_structures_mesh": -0.73, "parting_Sc1–N6_Å": 2.44, "forming_N6–H29_Å": 1.04, "bonded": "Sc to 3 Al and 2 Sc; N to 1 Sc (×2)"}}, "at_the_top": {"bonds_to_the_slab_Å": {"Sc1–Al(s)": [2.83, 2.98, 3.12], "Sc1–Sc(s)": [3.52, 3.58], "N15–Sc(s)": [2.32], "N24–Sc(s)": [2.33]}, "own_bonds_Å": {"Sc1–N6": 2.13, "C2–N6": 1.46, "N6–C7": 1.46, "Sc1–N15": 2.23, "C11–N15": 1.47, "N15–C16": 1.47, "Sc1–N24": 2.25, "C20–N24": 1.48, "N24–C25": 1.47, "Sc1–H29": 2.08}, "bader_charge_e": -0.43, "bader_charges_e": {"Sc1": 1.68, "C2": 0.33, "N6": -1.07, "C7": 0.32, "C11": 0.29, "N15": -1.19, "C16": 0.3, "C20": 0.29, "N24": -1.19, "C25": 0.3}, "work_function_eV": {"the_layer_alone": 4.1, "with_it": 3.6}, "wavenumbers_cm-1": "1040i 44 59 65 75 88 101 112 121 138 146 157 164 177 183 191 208 210 226 238 283 302 311 329 337 349 372 390 462 472 517 749 872 878 902 1013 1017 1030 1066 1068 1070 1071 1080 1085 1119 1122 1124 1165 1179 1184 1207 1376 1381 1383 1401 1402 1406 1408 1414 1419 1429 1436 1438 1440 1444 1449 1451 1453 1457 2832 2838 2842 2845 2865 2881 2888 2892 2896 2905 2925 2938 2977 2992 2992 3005 3013 3025", "to_the_nearest_spectators_Å": ["H8–H(l) 2.60", "H5–H(l) 2.66", "C25–H(l) 2.76"], "structure_Å": "Sc1 0.00 0.00 2.30; C2 -2.77 -0.98 3.70; H3 -2.82 -0.81 4.79; H4 -3.15 -0.08 3.20; H5 -3.46 -1.81 3.45; N6 -1.41 -1.28 3.27; C7 -1.08 -2.67 3.55; H8 -1.89 -3.35 3.23; H9 -0.93 -2.83 4.63; H10 -0.16 -2.97 3.03; C11 0.40 2.84 3.25; H12 0.14 3.91 3.39; H13 0.64 2.44 4.26; H14 1.32 2.80 2.64; N15 -0.69 2.10 2.61; C16 -1.88 2.25 3.48; H17 -2.07 3.32 3.70; H18 -1.75 1.73 4.45; H19 -2.77 1.85 2.99; C20 2.27 -1.82 3.43; H21 1.84 -2.68 2.88; H22 3.33 -2.07 3.64; H23 1.75 -1.75 4.41; N24 2.15 -0.58 2.64; C25 2.86 0.46 3.40; H26 2.86 1.42 2.86; H27 3.92 0.19 3.56; H28 2.41 0.62 4.40; H29 -1.59 -1.21 1.73; Sc(s) 2.93 -0.91 0.46; Sc(s) -1.24 2.71 0.44; Al(s) -1.93 -0.07 0.04; Al(s) 0.93 0.99 -0.19; Al(s) 0.34 -2.04 -0.03; H(l) -1.83 -4.63 0.96; H(l) -4.15 -2.51 0.99; H(l) 4.25 0.57 1.01"}}, "notes": ["Some of the clean face's values are from a cell of another width."], "doubts": ["Some of these results are doubtful; see the notes after them."], "notes_on_the_results": {"doubts": ["Sc(N(CH3)2)3*, with the layer, moves an atom of the slab by about 0.95 Å, so it doesn't simply lie on the face as that was cut.", "Past the top the new bond has formed, but the products are still joined. DFT didn't follow the rest of the way, so the barrier may be too low.", "On the clean face, past the top the new bond has formed, but the products are still joined. DFT didn't follow the rest of the way, so the barrier may be too low."]}, "run_times": ["a search for a fragment's layers with the learned potential PET-MAD (160 atoms): 3,886 s on 16 vCPUs (AMD EPYC).", "anneals by molecular dynamics, and relaxations with a learned potential, and not DFT (133 atoms): 41 s on one shared H100.", "relaxations with a learned potential, and not DFT (133 atoms): 2 s on one shared H100.", "rev-vdW-DF2 relaxation of a slab in our DFT code, 4 runs (133 atoms): 80 to 128 s each on 16 vCPUs (AMD EPYC, Intel Xeon).", "rev-vdW-DF2 single point on a slab in our DFT code, with a search for lower electronic states, 4 runs (133 to 162 atoms): 52 to 212 s each on 16 vCPUs (AMD EPYC, Intel Xeon).", "a search for a fragment's poses with the learned potential PET-MAD (140 atoms): 2,097 s on 16 vCPUs (AMD EPYC).", "a search for a step's saddles with the learned potential PET-MAD, 2 runs (141 to 162 atoms): 3,165 to 5,179 s each on 16 vCPUs (AMD EPYC, Intel Xeon).", "a search for a fragment's poses among spectators with the learned potential PET-MAD (161 atoms): 1,581 s on 16 vCPUs (Intel Xeon).", "rev-vdW-DF2 search for a saddle and its ends in our DFT code, with the learned potential PET-MAD choosing the steps (162 atoms): 3,481 s on 16 vCPUs (Intel Xeon).", "r²SCAN+rVV10 single point on a slab in our DFT code, with a search for lower electronic states, 2 runs (133 to 162 atoms): 123 to 416 s each on 16 vCPUs (AMD EPYC, Intel Xeon).", "optB88-vdW single point on a slab in our DFT code, with a search for lower electronic states, 2 runs (133 to 162 atoms): 54 to 66 s each on 16 vCPUs (Intel Xeon).", "RPBE single point on a slab in our DFT code, with a search for lower electronic states, 2 runs (133 to 162 atoms): 49 to 104 s each on 16 vCPUs (Intel Xeon).", "rev-vdW-DF2 force constants of an adsorbate by finite differences in our DFT code, 5 runs (162 atoms): 742 to 992 s each on 16 vCPUs (AMD EPYC)."]}